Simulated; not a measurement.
{"material": "amorphous SiO₂/largely crystalline HfO₂ with an oxide layer of 75% Ge and 25% Ce", "family": "dipole layers between amorphous silica and largely crystalline hafnia", "design": {"dopant": "Ge", "codopant": "Ce", "share": 25}, "added_cations_1e14_per_cm2": {"Ce": 1.81, "Ge": 5.44}, "method": "Learned potentials made this structure. NEP89 quenched the two films, and PET-MAD relaxed them, and then, with every mass set to 25 u, melted the middle of the stack at 5000 K, held it at 3200 K for 4.5 ps, cooled it to 1400 K in 9 ps and then to 100 K, and relaxed it. r²SCAN at 500 eV (PAW, Γ point, dipole correction) then relaxed it for up to 12 steps, towards 0.12 eV/Å. Atoms tagged 0 stayed where the potentials put them, and those tagged 2 moved as one body. The undoped stacks' and crystalline oxides' values were calculated beforehand in the DFT code, with the same PAW files. A threshold shift is the vacuum step of a blank, which is the same stack with a layer of HfO₂, less this stack's.", "check_against_measurements": "This method missed its check: for six elements, differences between mean shifts were 0.32 V off, where 0.25 was allowed and predicting no change gives 0.44. That supports a large change's direction, and not its size. The other quantities are unchecked. No measured shift was compared for Ce. No measured shift was compared for Ge.", "limits": "There is no silicon channel, gate metal or fixed charge, and the layer was put at the interface by hand. The potentials have no explicit long-range electrostatics. PET-MAD's energies favour large dipoles more than r²SCAN's do, so it probably exaggerates differences between layers. The slab's free faces can set its gap. The melt's height is fixed by an assumed volume for each oxide, which the added thickness mostly repeats.", "note": "This is one small glass. Its step scatters from glass to glass by 0.6 to 1.2 V, depending on the layer, so only the mean of many is a prediction. A state's shares are as the DFT code divides it among the atoms, and another division would give other shares.", "zero_of_the_shifts": "The blank only adds HfO₂ to HfO₂, which should shift nothing, yet its vacuum step lies 0.26 ± 0.05 V from that of the stack with no layer, for an unknown cause. So the zero of these shifts is unsure by about that much, and those from the blank were mostly more negative than the measured ones.", "threshold_shift_of_all_cells_V": {"mean": -0.281, "standard_error": 0.07, "cells": 121, "mean_from_the_stack_with_no_layer": -0.006}, "r2SCAN": {"vacuum_step_hafnia_less_silica_eV": -0.219, "slab_gap_eV": 0.421, "highest_filled_state_shares": {"Si": 0.0, "O": 0.96, "Hf": 0.04, "Ge": 0.0, "Ce": 0.0}, "lowest_empty_state_shares": {"Si": 0.0, "O": 0.03, "Hf": 0.0, "Ge": 0.0, "Ce": 0.97}, "threshold_shift_V": -1.2, "largest_force_left_eV_per_angstrom": 0.089, "dopants": {"Ce": {"effective_coordination_number": 4.15, "oxygen_bond_angstrom": 2.212, "share_of_its_oxygens_on_Si": 0.4, "share_of_its_oxygens_on_Hf": 0.8}, "Ge": {"effective_coordination_number": 4.08, "oxygen_bond_angstrom": 1.763, "share_of_its_oxygens_on_Si": 0.32, "share_of_its_oxygens_on_Hf": 0.68}}, "Si_O_Si_bridges": 38, "oxygens_on_one_Si": 20, "O_O_bonds": 0}, "structure_from_the_learned_potentials": {"cell_angstrom": [10.5, 10.5, 29.0], "elements": "Si O O Si Si Si Si O O Si Si O Si O O O O O O Si O O Si O O O O Si O Si O Si O O O O O O Si O O O Si O Si O Si Si O Si O Si Si O O Si O O O O O O O Si O Si O O O O O O O O O Hf Hf Hf O O O Hf O Hf O Hf O Hf Hf Hf O O O Hf O O Hf Hf O O Hf Hf O O O Hf O O Hf O O Hf O O O O O Hf Hf O O Hf O O Hf O O Hf Hf O O O O O O O O O O O Hf O O O Ge Ge Ce Ce O O O O O O Ge Ge O Ge Ge O O O O O O O O O", "tags": "000110000011010101110110011001011111011101001111100011011110010010101010121212222212222122112112112121211122111211212122112212222111211211211122111111111111111111111111", "positions_angstrom": [[0.76, 0.581, 5.787], [4.452, 4.374, 7.953], [8.65, 3.185, 6.676], [1.761, 5.814, 18.863], [0.236, 2.8, 11.816], [4.683, 7.5, 6.487], [5.706, 1.906, 5.88], [0.191, 9.733, 6.494], [2.17, 0.05, 5.135], [8.631, 1.666, 6.087], [8.272, 5.052, 9.683], [5.156, 7.459, 10.207], [9.533, 9.768, 7.637], [2.631, 4.661, 12.644], [4.379, 6.017, 5.874], [2.116, 3.056, 14.768], [1.183, 1.844, 6.713], [1.414, 0.136, 10.797], [9.964, 3.395, 13.109], [8.499, 8.605, 12.41], [5.341, 3.475, 5.615], [5.455, 9.775, 8.954], [5.971, 3.383, 10.584], [3.704, 10.429, 7.39], [3.813, 7.754, 7.843], [6.316, 6.262, 12.316], [0.711, 4.073, 10.923], [9.352, 4.511, 7.28], [2.787, 3.875, 5.976], [2.672, 3.147, 13.254], [4.206, 8.718, 5.496], [7.148, 1.776, 15.253], [10.029, 10.032, 9.161], [7.703, 0.42, 15.975], [6.704, 1.274, 13.73], [7.253, 8.484, 11.384], [7.197, 1.58, 5.337], [8.682, 5.154, 11.208], [3.344, 4.203, 9.152], [7.024, 3.966, 9.547], [8.646, 0.603, 7.33], [4.408, 3.693, 10.306], [1.56, 3.396, 6.924], [2.054, 3.38, 8.469], [4.415, 8.489, 9.201], [4.211, 2.638, 13.387], [1.768, 5.234, 11.332], [2.983, 0.1, 10.587], [3.174, 9.094, 10.024], [7.62, 7.162, 7.635], [9.89, 1.242, 5.094], [4.726, 0.668, 8.42], [5.873, 7.657, 11.656], [3.723, 0.289, 12.019], [8.622, 8.436, 7.632], [10.322, 0.062, 10.66], [7.598, 6.494, 9.162], [3.688, 1.175, 9.568], [4.019, 0.311, 14.995], [9.582, 4.357, 8.876], [0.354, 4.46, 6.645], [1.159, 6.57, 11.988], [4.675, 0.869, 5.16], [4.265, 4.461, 6.329], [9.665, 9.494, 11.708], [3.661, 10.243, 5.765], [2.662, 5.444, 9.977], [8.454, 5.859, 7.051], [0.622, 6.963, 18.822], [5.608, 1.663, 7.497], [9.914, 1.618, 11.028], [6.298, 7.531, 6.748], [2.05, 4.866, 20.12], [6.511, 1.534, 23.904], [9.324, 3.55, 17.887], [5.073, 1.533, 22.378], [3.654, 9.605, 13.547], [10.328, 5.028, 22.374], [6.185, 10.282, 22.091], [8.956, 5.027, 23.842], [3.659, 6.788, 21.898], [10.323, 1.532, 22.375], [8.384, 2.785, 15.198], [5.07, 8.534, 22.384], [3.657, 10.286, 21.895], [7.658, 10.281, 23.476], [8.917, 3.273, 21.89], [5.774, 4.751, 18.587], [7.661, 6.781, 23.476], [7.661, 3.278, 23.474], [6.893, 10.34, 18.49], [3.112, 6.575, 18.399], [3.699, 8.538, 23.856], [8.583, 3.382, 19.742], [4.283, 8.635, 17.102], [8.911, 6.783, 21.891], [3.575, 10.472, 19.779], [8.65, 10.14, 19.729], [1.259, 8.533, 23.903], [0.793, 2.039, 16.803], [2.408, 6.783, 23.48], [10.41, 2.699, 15.071], [6.194, 3.281, 22.082], [10.11, 1.394, 20.013], [9.65, 10.169, 18.043], [3.273, 3.388, 19.878], [0.944, 3.28, 22.083], [6.516, 5.029, 23.904], [0.725, 0.79, 18.337], [1.758, 7.201, 15.745], [1.31, 4.794, 17.653], [2.41, 3.28, 23.477], [7.495, 5.662, 14.971], [4.605, 0.74, 18.074], [0.937, 6.782, 22.09], [4.878, 8.892, 19.955], [0.935, 10.284, 22.089], [9.185, 6.802, 19.739], [2.406, 10.284, 23.48], [8.951, 8.533, 23.846], [9.924, 4.942, 20.27], [5.923, 8.573, 18.28], [3.701, 1.533, 23.852], [3.666, 3.279, 21.894], [7.842, 5.322, 12.974], [6.186, 6.784, 22.092], [1.264, 5.03, 23.903], [10.322, 8.533, 22.376], [5.077, 5.03, 22.379], [6.134, 6.429, 17.471], [1.728, 9.093, 13.802], [9.918, 8.604, 20.353], [8.907, 10.283, 21.889], [2.325, 1.65, 19.466], [2.025, 9.616, 18.919], [6.511, 8.532, 23.906], [7.839, 9.371, 13.68], [9.023, 6.281, 17.421], [1.258, 1.536, 23.904], [4.846, 4.785, 20.257], [2.439, 8.199, 17.428], [7.351, 8.301, 16.324], [3.705, 5.032, 23.848], [8.951, 1.528, 23.849], [6.159, 1.399, 18.994], [5.697, 2.113, 12.664], [3.731, 1.939, 16.323], [0.717, 6.741, 14.095], [1.664, 10.047, 16.509], [10.471, 0.808, 14.361], [1.706, 2.223, 12.335], [5.789, 2.365, 15.909], [9.003, 7.142, 13.014], [4.086, 3.588, 18.014], [10.155, 4.869, 17.149], [0.758, 9.953, 15.042], [7.648, 8.089, 19.295], [7.557, 6.541, 16.425], [8.282, 9.435, 15.343], [7.584, 1.494, 20.133], [10.331, 4.839, 15.397], [4.873, 1.642, 20.29], [6.717, 2.979, 18.412], [6.441, 3.739, 12.192], [4.896, 8.323, 12.769], [5.955, 1.761, 10.941], [7.519, 5.134, 19.571], [9.931, 8.769, 15.324]]}, "structure_after_r2SCAN": {"cell_angstrom": [10.5, 10.5, 29.0], "elements": "Si O O Si Si Si Si O O Si Si O Si O O O O O O Si O O Si O O O O Si O Si O Si O O O O O O Si O O O Si O Si O Si Si O Si O Si Si O O Si O O O O O O O Si O Si O O O O O O O O O Hf Hf Hf O O O Hf O Hf O Hf O Hf Hf Hf O O O Hf O O Hf Hf O O Hf Hf O O O Hf O O Hf O O Hf O O O O O Hf Hf O O Hf O O Hf O O Hf Hf O O O O O O O O O O O Hf O O O Ge Ge Ce Ce O O O O O O Ge Ge O Ge Ge O O O O O O O O O", "tags": "000110000011010101110110011001011111011101001111100011011110010010101010121212222212222122112112112121211122111211212122112212222111211211211122111111111111111111111111", "positions_angstrom": [[0.76, 0.581, 5.787], [4.452, 4.374, 7.953], [8.65, 3.185, 6.676], [1.723, 5.78, 18.856], [0.256, 2.804, 11.801], [4.683, 7.5, 6.487], [5.706, 1.906, 5.88], [0.191, 9.733, 6.494], [2.17, 0.05, 5.135], [8.631, 1.666, 6.087], [8.272, 5.051, 9.68], [5.158, 7.46, 10.191], [9.533, 9.768, 7.637], [2.7, 4.621, 12.606], [4.379, 6.017, 5.874], [2.129, 3.036, 14.73], [1.183, 1.844, 6.713], [1.406, 0.118, 10.788], [9.988, 3.382, 13.101], [8.494, 8.607, 12.404], [5.341, 3.475, 5.615], [5.457, 9.776, 8.945], [5.975, 3.373, 10.574], [3.704, 10.429, 7.39], [3.813, 7.754, 7.843], [6.303, 6.252, 12.279], [0.728, 4.091, 10.927], [9.352, 4.511, 7.28], [2.787, 3.875, 5.976], [2.705, 3.114, 13.224], [4.206, 8.718, 5.496], [7.158, 1.764, 15.244], [10.028, 10.033, 9.155], [7.675, 0.395, 15.966], [6.776, 1.28, 13.696], [7.258, 8.484, 11.368], [7.197, 1.58, 5.337], [8.693, 5.158, 11.2], [3.347, 4.199, 9.154], [7.023, 3.969, 9.54], [8.646, 0.603, 7.33], [4.411, 3.673, 10.294], [1.56, 3.396, 6.924], [2.054, 3.38, 8.469], [4.416, 8.493, 9.197], [4.237, 2.597, 13.359], [1.806, 5.228, 11.345], [2.974, 0.091, 10.585], [3.166, 9.093, 10.002], [7.62, 7.162, 7.635], [9.89, 1.242, 5.094], [4.726, 0.668, 8.42], [5.879, 7.66, 11.638], [3.706, 0.256, 12.02], [8.622, 8.436, 7.632], [10.317, 0.068, 10.655], [7.598, 6.493, 9.156], [3.685, 1.17, 9.566], [3.996, 0.3, 14.96], [9.582, 4.357, 8.876], [0.354, 4.46, 6.645], [1.214, 6.549, 12.056], [4.675, 0.869, 5.16], [4.265, 4.461, 6.329], [9.654, 9.512, 11.711], [3.661, 10.243, 5.765], [2.679, 5.45, 9.976], [8.454, 5.859, 7.051], [0.568, 6.907, 18.818], [5.608, 1.663, 7.497], [9.929, 1.633, 11.001], [6.298, 7.531, 6.748], [2.005, 4.818, 20.102], [6.425, 1.472, 23.887], [9.312, 3.472, 17.864], [4.987, 1.471, 22.361], [3.64, 9.568, 13.549], [10.243, 4.966, 22.357], [6.099, 10.22, 22.074], [8.87, 4.965, 23.825], [3.574, 6.726, 21.881], [10.237, 1.47, 22.358], [8.407, 2.757, 15.209], [4.985, 8.472, 22.366], [3.572, 10.224, 21.878], [7.572, 10.219, 23.459], [8.832, 3.211, 21.873], [5.74, 4.679, 18.563], [7.575, 6.719, 23.459], [7.576, 3.216, 23.457], [6.815, 10.268, 18.467], [3.075, 6.542, 18.388], [3.614, 8.476, 23.839], [8.538, 3.304, 19.725], [4.251, 8.574, 17.036], [8.825, 6.721, 21.874], [3.506, 10.421, 19.786], [8.586, 10.079, 19.699], [1.173, 8.471, 23.886], [0.832, 2.001, 16.772], [2.322, 6.721, 23.463], [10.424, 2.664, 15.062], [6.108, 3.219, 22.066], [10.045, 1.344, 19.987], [9.59, 10.148, 18.007], [3.216, 3.336, 19.868], [0.859, 3.218, 22.066], [6.431, 4.967, 23.886], [0.673, 0.752, 18.326], [1.713, 7.179, 15.737], [1.288, 4.763, 17.635], [2.324, 3.219, 23.46], [7.525, 5.658, 14.934], [4.535, 0.708, 18.041], [0.852, 6.721, 22.073], [4.798, 8.839, 19.916], [0.85, 10.222, 22.072], [9.131, 6.741, 19.733], [2.32, 10.222, 23.463], [8.866, 8.471, 23.829], [9.86, 4.871, 20.24], [5.868, 8.499, 18.272], [3.615, 1.471, 23.835], [3.581, 3.217, 21.877], [7.808, 5.302, 12.948], [6.1, 6.722, 22.075], [1.179, 4.968, 23.886], [10.236, 8.472, 22.359], [4.992, 4.968, 22.362], [6.09, 6.359, 17.43], [1.714, 9.041, 13.788], [9.844, 8.552, 20.327], [8.822, 10.222, 21.872], [2.26, 1.598, 19.46], [1.968, 9.577, 18.895], [6.426, 8.47, 23.889], [7.819, 9.342, 13.681], [8.988, 6.213, 17.401], [1.173, 1.474, 23.887], [4.796, 4.7, 20.221], [2.42, 8.17, 17.427], [7.332, 8.258, 16.311], [3.619, 4.97, 23.831], [8.866, 1.466, 23.832], [6.098, 1.337, 18.974], [5.729, 2.092, 12.65], [3.709, 1.935, 16.327], [0.634, 6.717, 14.13], [1.633, 10.004, 16.488], [10.481, 0.786, 14.335], [1.724, 2.213, 12.298], [5.784, 2.351, 15.86], [8.997, 7.133, 12.983], [4.033, 3.516, 17.979], [10.129, 4.815, 17.151], [0.746, 9.917, 15.013], [7.596, 8.013, 19.243], [7.527, 6.499, 16.416], [8.256, 9.406, 15.348], [7.518, 1.427, 20.116], [10.338, 4.818, 15.387], [4.81, 1.579, 20.267], [6.667, 2.907, 18.374], [6.442, 3.735, 12.178], [4.912, 8.328, 12.747], [5.979, 1.751, 10.923], [7.469, 5.055, 19.535], [9.911, 8.743, 15.296]]}, "run_times": ["melt and quench of 2 cells with the learned potential PET-MAD, 64 runs (168 atoms): 2,099 to 6,248 s each on 4 vCPUs (AMD EPYC, Intel Xeon).", "r²SCAN relaxation, 127 runs (168 atoms): 336 to 10,335 s each on 16 vCPUs (AMD EPYC, Intel Xeon).", "HSE06 single point, 4 runs (168 atoms): 605 to 1,280 s each on 16 vCPUs (AMD EPYC, Intel Xeon)."]}